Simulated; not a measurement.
{"step": "Mo(NH)Br4* + H* → Mo(NH)Br3* + HBr*", "face": "β-Mo₂N(001)", "about": "Part of a network of reactions for the thermal atomic layer deposition of Mo2N on itself. The slab was cut from the crystal at rev-vdW-DF2's lattice (a = 4.244, c = 7.987 Å), and is 10.3 Å thick, with its lowest 67% of atoms held and Mo and N outermost. In rev-vdW-DF2 it had the lowest surface energy of 12 endings with the film's own formula, of 8 low-index faces that aren't polar, each in its smallest cell. In rev-vdW-DF2's tests of this slab with Cl, CO and an adatom, a finer k-mesh than the energies' moved an energy of adsorption by up to 0.03 eV (1.3%), a wider cell (where the site was the same) by 0.01 eV (0.4%), and more held layers by 0.01 eV (0.6%), where the percentages are of those energies' mean size. In rev-vdW-DF2 3.5% of the bulk crystal's phonon modes are imaginary, down to 125i cm⁻¹, so it may distort, though this slab didn't. By that functional's static energies this ending would take up more N wherever the film is stable, so a lone fragment here binds to a face that would probably be partly covered. Vibrations are taken on a rigid slab, so by the reduced mass the stretch of a bond to one of its N, other than H's, can be a quarter or more too low. The film is taken to be this form of the crystal, though it may grow in another, or be amorphous.", "method": "Plane-wave PAW DFT in our DFT code. rev-vdW-DF2 made the structures and vibrations, from starts that learned potentials proposed, and r²SCAN+rVV10, optB88-vdW and RPBE are single points on those structures. optB88-vdW is close kin to rev-vdW-DF2, so their agreement shows little, and RPBE has no dispersion, so it binds large fragments too weakly. A star marks what is adsorbed. Each fragment is alone in its cell on a clean face, where a film that grows is crowded and rough. Energies are electronic, with no zero-point energy unless they say so. The slab is Mo72N36, with its lowest 72 atoms held, in a cell of 1.08 nm² by 27.5 Å, with a dipole correction. Its k-mesh is 2×2 shifted for structures and 3×3 shifted for energies, which are extrapolated from a Gaussian smearing of 0.2 eV. Each energy had a search for lower electronic states. rev-vdW-DF2's also tested for a magnet, and the other methods have spin only where it found one. Reactants and products are each at their lowest found, and apart, from runs that aren't among those timed here.", "search": "The learned potential PET-MAD began 36 scans and 80 guesses with the bonds half made, and refined the lowest.", "known_errors": ["Against 9 binding energies of H, O and small molecules on Ru, Rh and Ir, derived from measurements, the mean absolute error was 0.33 eV (29% of the mean size) in rev-vdW-DF2, 0.49 (43%) in r²SCAN+rVV10, 0.33 (29%) in optB88-vdW and 0.29 (25%) in RPBE. In rev-vdW-DF2, all of them were too strong. RPBE's error is mostly that of NH₃ and two alkanes, which it binds too weakly or not at all. In rev-vdW-DF2, 7 differences between them of over 0.2 eV (0.61 on average) were 25% off, and 100% had the right sign. So rev-vdW-DF2 missed our pass mark (0.2 eV and 25%, with differences under 50% off and 85% right in sign). Trends between faces are barely tested. No measured case had a halogen, a precursor or a large ligand, or was on Mo or a compound.", "In all 26 whole reactions that were checked against tabulated enthalpies (of metal halides, carbonyls and RuO₄), all four methods put the way from the gaseous precursor to the film too far uphill, by a mean 1.6 to 1.9 eV a molecule (47% to 57% of the mean size). Their spread doesn't show this error, and how it's shared among the steps is unknown.", "A random 162 steps were searched again on PET-MAD alone, about three times as hard and from another seed. In rev-vdW-DF2 its top was over 0.1 eV lower (about 14% of a typical barrier) in 24, and that much higher in 11. Only 10 of the lower ones were converged saddles that lead to the products, and those were at most 0.5 eV lower.", "As a test of the program alone, VASP made r²SCAN+rVV10 single points on the same structures for 1099 steps of smaller fragments without spin. Its barriers differed from our DFT code's by a mean 0.004 eV (0.6% of their mean size), and by at most 0.03."], "outcome": "Its barrier is unknown, which doesn't show that the step is slow. The search with the potential found no path from these reactants to these products.", "reaction_energy_eV": {"rev-vdW-DF2": 1.31, "r²SCAN+rVV10": 1.39, "optB88-vdW": 1.27, "RPBE": 1.29, "range": "0.12 eV, 9% of their mean size (0.12 eV without RPBE)", "signs": "agree"}, "doubts": ["Some of these results are doubtful; see the notes after them."], "notes_on_the_results": {"doubts": ["Mo(NH)Br3* had the program's warning on its electronic state: density in vacuum."]}, "run_times": ["a search for a fragment's poses with the learned potential PET-MAD (115 atoms): 843 s on 16 vCPUs (AMD EPYC).", "a search for a step's saddles with the learned potential PET-MAD (116 atoms): 2,840 s on 16 vCPUs (Intel Xeon)."]}